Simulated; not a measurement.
{"material": "amorphous B₅₉La₂₃Ti₁₈ oxide", "family": "silicate glasses and oxynitrides", "design": {"base": "B", "second": "Ti", "second_percent": 18, "third": "La", "third_percent": 23, "fourth": null, "fourth_percent": 0, "nitrogen": 0}, "nominal_atomic_percent": {"B": 22.78, "La": 8.88, "O": 61.39, "Ti": 6.95}, "method": "One cell of this glass, which learned potentials quenched from the melt and DFT then relaxed. One cell's values scatter about the glass's. Springs kept the hot anions from pairing. So fast a quench leaves more disorder than a real glass has, and the composition may really crystallise or unmix. VASP then calculated the cells in r²SCAN+rVV10 at one k-point, without spin. A cell counts as relaxed if no force is over 0.15 eV/Å. A learned potential proposes how the ions follow a strain or a field, and directions in which it slides are pinned. That can leave one cell's modulus a fifth too high. The moduli are Voigt's averages, an upper bound. Neighbours are counted within 1.32 times the cation's usual distance to its three nearest anions, and their means are over the cations. The mean bond length averages each kind of bond's median. The formation energy is from the elements' crystals and molecules, whose runs had their own cutoff and k-meshes, with no correction. The electrons' responses are plain r²SCAN's. The spectrum is of independent electrons on a finer mesh, with the empty bands raised by HSE06's shift. Tauc's line is fitted where α is 30,000 to 200,000 per cm, and no gap is given where it ends well below the cells' lowest transitions. The index is at 633 nm, from ε∞ in a finite field, with that spectrum's dispersion.", "check_against_measurements": {"summary": "Against measurements on dense films and bulk glasses of oxides and oxynitrides, this method's mean error, and its root-mean-square error in a change, were: density 1% low and 5% (45 cases); Young's modulus 18% low and 21% (29 cases); index 1% high and 3% (34 cases); dielectric constant κ 3% low and 37% (76 cases); Tauc gap 13% low and 23% (31 cases, and 1 with no value). Over amorphous materials of all sorts, they were 1% high and 2% for 50 bond lengths, and 1% high and 13% for 53 coordination numbers. No formation energy or thermal conductivity was compared.", "properties": {"density": {"bar": "met", "least_change_taken_as_resolved": "12%"}, "Young's modulus": {"bar": "missed, with an error in a change of 21% (23% among films), against a bar of 11% and 64% for predicting no change", "least_change_taken_as_resolved": "26%"}, "refractive index": {"bar": "missed, with an error in a change of 4.1% among films, against a bar of 3.5% and 19% for predicting no change", "least_change_taken_as_resolved": "7%"}, "dielectric constant κ": {"bar": "missed, with an error in a change of 37% (45% among films), against a bar of 15% and 90% for predicting no change", "least_change_taken_as_resolved": "57%"}, "Tauc gap": {"bar": "missed, with an error in a change of 23%, against a bar of 9% and 39% for predicting no change", "least_change_taken_as_resolved": "26%"}, "mean bond length": {"bar": "missed, with an error in a change of 2.7% among films, against a bar of 2% and 22% for predicting no change", "least_change_taken_as_resolved": "4%"}, "mean coordination number": {"bar": "missed, with an error in a change of 13% (15% among films), against a bar of 10% and 69% for predicting no change", "least_change_taken_as_resolved": "17%"}}}, "atoms_in_the_cell": {"B": 23, "La": 9, "O": 62, "Ti": 7}, "density_g_per_cm3": 4.078, "youngs_modulus_gpa": 97.458, "mean_coordination": 4.821, "mean_bond_length_angstrom": 1.974, "formation_energy_ev_per_atom": -3.038, "static_dielectric_constant": 12.4, "refractive_index": 1.885, "tauc_gap_ev": 4.797, "bulk_modulus_gpa": 78.843, "shear_modulus_gpa": 37.658, "electronic_dielectric_constant": 3.455, "hse06_gap_between_levels_at_gamma_ev": 4.197, "failures": [], "structure_from_the_learned_potential": {"cubic_cell_side_angstrom": 10.478, "positions_angstrom": {"B": [[7.965, 0.904, 3.487], [7.647, 2.449, 8.485], [6.143, 0.479, 9.073], [4.522, 0.546, 0.457], [4.733, 7.059, 5.236], [0.91, 9.199, 1.015], [0.759, 1.097, 5.04], [5.16, 9.919, 2.579], [6.009, 6.294, 3.306], [2.576, 7.081, 4.052], [0.355, 0.247, 8.215], [0.424, 2.72, 3.253], [2.86, 4.549, 10.4], [1.208, 2.732, 1.127], [7.038, 3.027, 6.134], [2.145, 1.05, 0.559], [9.15, 5.181, 2.818], [7.299, 3.221, 2.614], [3.622, 3.802, 8.089], [8.602, 9.523, 5.077], [7.827, 6.726, 9.072], [5.421, 2.732, 4.273], [2.103, 2.804, 6.314]], "La": [[3.711, 7.908, 0.65], [3.544, 4.502, 2.793], [1.751, 7.815, 6.936], [8.738, 1.355, 0.637], [8.029, 8.167, 1.829], [8.11, 6.43, 5.975], [6.131, 10.27, 6.278], [0.22, 3.4, 8.695], [6.369, 4.671, 0.096]], "O": [[2.265, 1.941, 1.704], [2.898, 6.914, 2.704], [0.035, 1.634, 4.025], [2.655, 3.935, 9.054], [3.285, 6.328, 7.47], [1.02, 3.623, 6.444], [7.175, 6.876, 3.686], [0.055, 6.136, 6.414], [8.07, 4.478, 2.384], [4.05, 4.168, 0.543], [3.277, 2.985, 6.978], [2.554, 5.963, 10.453], [6.064, 2.294, 5.405], [5.626, 8.78, 2.076], [2.279, 5.762, 4.713], [2.222, 10.265, 3.579], [5.017, 6.85, 9.6], [3.627, 10.416, 6.203], [5.599, 5.967, 2.058], [5.609, 0.028, 10.332], [3.194, 9.13, 8.611], [10.477, 9.485, 2.005], [8.701, 7.552, 8.388], [5.093, 0.854, 8.135], [0.257, 9.358, 8.15], [1.86, 10.101, 0.635], [8.068, 0.305, 4.763], [1.314, 7.841, 4.317], [5.133, 10.248, 3.941], [1.514, 0.967, 8.016], [9.22, 8.751, 4.14], [5.07, 6.023, 4.36], [1.951, 1.719, 5.461], [7.734, 6.684, 10.421], [4.407, 0.34, 1.808], [10.418, 5.551, 9.547], [1.008, 7.944, 0.5], [9.862, 5.991, 1.945], [8.014, 2.26, 3.442], [7.046, 5.933, 8.247], [0.427, 10.344, 5.476], [1.233, 3.682, 3.709], [8.733, 9.528, 10.361], [8.257, 9.035, 6.285], [4.875, 4.307, 8.201], [3.428, 1.049, 10.222], [5.553, 7.368, 6.303], [3.572, 7.736, 4.975], [8.391, 3.417, 9.068], [7.0, 2.737, 1.31], [10.452, 2.731, 1.946], [6.985, 1.639, 9.373], [6.963, 9.931, 8.427], [9.648, 0.88, 8.514], [9.536, 5.185, 4.158], [7.856, 0.103, 2.41], [7.386, 4.262, 5.922], [5.966, 3.514, 3.315], [7.501, 2.176, 7.143], [4.099, 2.382, 4.127], [0.977, 1.844, 10.44], [1.562, 4.106, 0.778]], "Ti": [[0.672, 5.039, 5.119], [3.307, 0.287, 8.142], [3.49, 0.59, 4.486], [0.567, 9.345, 3.809], [0.691, 6.042, 0.516], [8.776, 9.38, 8.616], [4.991, 6.244, 7.958]]}}, "structure_relaxed_by_dft": {"cubic_cell_side_angstrom": 10.479, "positions_angstrom": {"B": [[7.974, 0.916, 3.5], [7.651, 2.418, 8.507], [6.141, 0.449, 9.089], [4.517, 0.539, 0.462], [4.728, 7.058, 5.223], [0.91, 9.203, 1.004], [0.743, 1.093, 5.052], [5.162, 9.937, 2.603], [6.006, 6.295, 3.29], [2.567, 7.091, 4.034], [0.355, 0.255, 8.199], [0.416, 2.718, 3.259], [2.859, 4.543, 10.399], [1.204, 2.736, 1.128], [7.047, 3.024, 6.15], [2.145, 1.053, 0.559], [9.153, 5.18, 2.819], [7.297, 3.231, 2.619], [3.633, 3.797, 8.085], [8.612, 9.537, 5.091], [7.839, 6.724, 9.078], [5.421, 2.743, 4.281], [2.108, 2.798, 6.312]], "La": [[3.75, 7.901, 0.653], [3.533, 4.493, 2.79], [1.755, 7.818, 6.925], [8.746, 1.352, 0.641], [8.024, 8.179, 1.828], [8.112, 6.443, 5.969], [6.139, 10.292, 6.28], [0.229, 3.414, 8.693], [6.371, 4.662, 0.087]], "O": [[2.264, 1.945, 1.707], [2.885, 6.925, 2.684], [0.019, 1.636, 4.035], [2.659, 3.933, 9.049], [3.303, 6.315, 7.449], [1.03, 3.63, 6.446], [7.173, 6.874, 3.682], [0.066, 6.155, 6.392], [8.066, 4.489, 2.384], [4.052, 4.167, 0.545], [3.285, 2.983, 6.974], [2.558, 5.964, 10.453], [6.073, 2.297, 5.409], [5.625, 8.789, 2.108], [2.277, 5.768, 4.696], [2.203, 10.273, 3.595], [5.028, 6.858, 9.58], [3.632, 10.434, 6.212], [5.598, 5.979, 2.033], [5.595, 10.47, 10.34], [3.178, 9.135, 8.61], [0.003, 9.492, 2.001], [8.707, 7.547, 8.383], [5.095, 0.838, 8.149], [0.268, 9.363, 8.132], [1.868, 10.103, 0.635], [8.078, 0.32, 4.777], [1.308, 7.844, 4.309], [5.14, 10.284, 3.959], [1.51, 0.984, 8.008], [9.219, 8.754, 4.153], [5.054, 6.023, 4.337], [1.94, 1.712, 5.464], [7.74, 6.69, 10.428], [4.406, 0.351, 1.82], [10.42, 5.553, 9.548], [0.992, 7.947, 0.485], [9.88, 5.977, 1.941], [8.011, 2.273, 3.453], [7.052, 5.928, 8.254], [0.405, 10.338, 5.486], [1.24, 3.675, 3.713], [8.745, 9.525, 10.361], [8.256, 9.052, 6.301], [4.89, 4.303, 8.206], [3.428, 1.053, 10.218], [5.563, 7.358, 6.284], [3.57, 7.745, 4.964], [8.405, 3.378, 9.107], [7.007, 2.738, 1.311], [10.448, 2.733, 1.95], [6.976, 1.617, 9.396], [6.965, 9.914, 8.435], [9.638, 0.876, 8.504], [9.538, 5.188, 4.158], [7.859, 0.109, 2.423], [7.407, 4.262, 5.952], [5.957, 3.521, 3.312], [7.492, 2.16, 7.162], [4.092, 2.4, 4.154], [0.961, 1.844, 10.44], [1.565, 4.107, 0.77]], "Ti": [[0.678, 5.037, 5.105], [3.305, 0.296, 8.15], [3.482, 0.603, 4.505], [0.556, 9.349, 3.803], [0.701, 6.06, 0.515], [8.782, 9.377, 8.611], [5.008, 6.232, 7.943]]}}, "run_times": ["melt and quench on the learned potential PET-MAD-S 1.6 (with VASP's single points, to correct its pressure), 6 runs (101 atoms): 6,367 to 11,726 s each on 4 vCPUs (AMD EPYC).", "r²SCAN+rVV10 relaxation in VASP, 6 runs (101 atoms): 292 to 1,205 s each on 16 vCPUs (AMD EPYC, Intel Xeon).", "r²SCAN response to a field in VASP, 4 runs (101 atoms): 1,149 to 3,119 s each on 16 vCPUs (AMD EPYC, Intel Xeon).", "r²SCAN+rVV10 force constants in VASP, 4 runs (101 atoms): 716 to 1,346 s each on 16 vCPUs (AMD EPYC, Intel Xeon).", "r²SCAN+rVV10 elastic constants in VASP, 6 runs (101 atoms): 1,194 to 2,517 s each on 16 vCPUs (AMD EPYC, Intel Xeon).", "HSE06 levels in VASP, 4 runs (101 atoms): 161 to 264 s each on 16 vCPUs (AMD EPYC, Intel Xeon).", "r²SCAN optical spectrum in VASP, 4 runs (101 atoms): 643 to 777 s each on 16 vCPUs (AMD EPYC, Intel Xeon)."]}